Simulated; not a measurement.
{"formula": "CuPd3F9", "space_group": "Cc", "property": "refractive index and optical absorption", "method": {"name": "r²SCAN by independent particles, moved to HSE06's gap, without excitons, local fields, phonons or spin–orbit coupling", "program": "dft", "known_error": "We have no test on magnets, and in our tests on 54 other crystals with direct gaps over 1.2 eV, it missed the refractive index measured below the gap by 3% on average."}, "notes": ["The onsets share the error of HSE06's gap. In our tests on 44 magnetic insulators of 3d metals, HSE06 missed the measured gap, mostly an edge of absorption, by 0.7 eV on average, and was usually too wide.", "The remaining notes are on the crystal's structure and ground state.", "r²SCAN can choose the wrong magnetic order, or give one to a crystal that really has none."], "caution": "Some of these results are doubtful; see the notes after them.", "structure": {"cell": {"a": 10.523, "b": 7.255, "c": 10.284, "beta": 103.45}, "sites": [["Cu", "4a", 0, 0.0145, 0], ["Pd", "4a", 0.0075, 0.3347, 0.2431], ["Pd", "4a", 0.1954, 0.2542, 0.8118], ["Pd", "4a", 0.3612, 0.2916, 0.1727], ["F", "4a", 0.0541, 0.158, 0.6575], ["F", "4a", 0.0686, 0.1409, 0.3867], ["F", "4a", 0.0892, 0.4583, 0.8609], ["F", "4a", 0.1742, 0.2515, 0.1656], ["F", "4a", 0.3179, 0.0719, 0.7787], ["F", "4a", 0.3291, 0.3253, 0.9704], ["F", "4a", 0.4128, 0.3177, 0.3704], ["F", "4a", 0.4184, 0.362, 0.6221], ["F", "4a", 0.4602, 0.0058, 0.1016]], "relaxed_in": "r²SCAN", "starting_structure": "a calculated one from the Alexandria database"}, "values": {"refractive_index_at_long_wavelengths": 2.0, "electronic_permittivity": 3.99, "refractive_index_at_589_nm": 2.26, "refractive_index_at_589_nm_by_polarisation": {"along b": 2.15, "along c": 2.23, "perpendicular to the bc plane": 2.39}, "birefringence_at_long_wavelengths": 0.155, "birefringence_at_589_nm": 0.234, "abbe_number": null, "onset_of_direct_absorption_at_1_per_μm_eV": 2.52, "onset_above_band_gap_eV": 0.02, "onset_of_direct_absorption_at_10_per_μm_eV": 2.52, "direct_absorption_at_589_nm_per_μm": 0, "efficiency_of_an_ideal_solar_cell_0.5_μm_thick_by_direct_absorption_percent": 12.0}, "ground_state": {"method": "r²SCAN", "program": "dft", "energy_above_hull_meV_per_atom": 136, "magnetic_order": "antiferromagnetic"}, "notes_on_the_results": {"notes": ["Every transition is moved up by 1.78 eV, which makes the least direct gap 2.52 eV, as in HSE06. The band gap in HSE06 is 2.50 eV, and without phonons nothing is absorbed between the two.", "The transition across r²SCAN's least direct gap is weak: its Kane energy 2|p|²/m is 0.01 eV, as a mean over polarisations. No transition at that point up to 3.0 eV higher has a mean Kane energy of 1 eV. But absorption is strong just above that gap, so the transition across the least direct gap doesn't describe the edge.", "Up to 10 eV, the mean ε₂, smoothed by 0.1 eV, has peaks of 5.1 at 3.4 eV and 2.7 at 7.9 eV.", "The mean index rises by 0.7249 from 656 to 486 nm, for an Abbe number of 1.7, which doesn't count, since the crystal absorbs at or near those wavelengths.", "Sunlight (AM1.5G) offers 6.2 mA/cm² above the band gap of 2.50 eV, of which a film 500 nm thick on a mirror, with no reflection at its front, absorbs 5.9. With only the radiative loss of a perfect absorber with that gap, a film's efficiency would be 12.0%. That is as uncertain as the absorption near the edge.", "The shift exceeds the gap that it corrects, so the strength of the absorption near the edge is uncertain. Where that absorption is strong, the index is uncertain too, even at long wavelengths. In a magnet one shift for all transitions is crude, and those within an ion's own shell, which colour many such crystals, are missing.", "The remaining notes are on the crystal's structure and ground state.", "Without a U, the gap in r²SCAN of a compound with moments on an open d shell can be several times too narrow."]}, "run_times": {"this_property": ["HSE06 single point with band energies (52 atoms, 8 k-points, bands at 7 k-points, spin-polarised): 4.6 min on 32 vCPUs (AMD EPYC).", "r²SCAN single point with independent-particle optics (52 atoms, 54 k-points, 492 bands, k·p interpolation between the k-points, spin-polarised): 5.7 min on 16 vCPUs (AMD EPYC).", "r²SCAN single point with independent-particle optics (52 atoms, 54 k-points, 1 k-point for the optics, 127 empty bands, spin-polarised): 5.1 min on 16 vCPUs (AMD EPYC).", "Together these used 5.3 vCPU-hours."]}}